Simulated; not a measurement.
{"formula": "InRhF6", "space_group": "R-3", "property": "refractive index and optical absorption", "method": {"name": "r²SCAN by independent particles, moved to HSE06's gap, without excitons, local fields, phonons or spin–orbit coupling", "program": "dft", "known_error": "In our tests on 54 crystals with direct gaps over 1.2 eV, it missed the refractive index measured below the gap by 3% on average, while Abbe numbers were about a quarter too high, and absorption near the edge was often only half the measured."}, "notes": ["If this gap lies between the filled and the empty d levels of Rh, excitations within that shell can absorb light far below it.", "The onsets share the error of HSE06's gap. In our tests on 13 compounds of Ru, Rh or Os without moments, to which it gave under 2.3 eV, HSE06's gap was always wider than the measured one, by 0.35 eV on average.", "Coordinates of k are in the reciprocal axes of the conventional cell.", "The remaining notes are on the crystal's structure and ground state.", "In our tests on compounds of Rh, Ir, Pd, Pt or Au with oxygen or a halogen, the gap in r²SCAN was typically 30 to 50% narrower than HSE06's, which may itself be too wide."], "values": {"refractive_index_at_long_wavelengths": 1.64, "electronic_permittivity": 2.7, "refractive_index_at_589_nm": 1.67, "refractive_index_at_589_nm_by_polarisation": {"across c": 1.66, "along c": 1.68}, "birefringence_at_long_wavelengths": 0.018, "birefringence_at_589_nm": 0.021, "abbe_number": 37, "onset_of_direct_absorption_at_1_per_μm_eV": 4.18, "onset_above_band_gap_eV": 0.18, "onset_of_direct_absorption_at_10_per_μm_eV": 4.38, "direct_absorption_at_589_nm_per_μm": 0, "efficiency_of_an_ideal_solar_cell_0.5_μm_thick_by_direct_absorption_percent": 0.0}, "structure": {"cell": {"a": 5.056, "c": 14.168}, "sites": [["In", "3a", 0, 0, 0], ["Rh", "3b", 0, 0, 0.5], ["F", "18f", 0.0122, 0.3526, 0.2483]], "relaxed_in": "r²SCAN", "starting_structure": "a calculated one, made by putting other elements into a structure from the Materials Project or the Crystallography Open Database and relaxing it with the learned potential PET-OMat"}, "ground_state": {"method": "r²SCAN", "program": "dft", "energy_above_hull_meV_per_atom": 19, "magnetic_order": "none"}, "notes_on_the_results": {"notes": ["Every transition is moved up by 1.80 eV, which makes the least direct gap 4.00 eV, as in HSE06. That is also its band gap.", "The transition across r²SCAN's least direct gap, at the zone-boundary point k = (0, 0.5, 1), is forbidden or nearly so: its Kane energy 2|p|²/m is under 0.01 eV. No transition at that point up to 3.0 eV higher has a mean Kane energy of 1 eV.", "The polarisations' onsets lie close together: their spread, from where one reaches 1 per μm to where all do, is 0.05 eV.", "Up to 11 eV, the mean ε₂, smoothed by 0.1 eV, has peaks of 1.1 at 4.5 eV, 4.2 at 8.1 eV and 4.5 at 9.0 eV."]}, "run_times": {"this_property": ["HSE06 single point with band energies (8 atoms, 98 k-points, bands at 2 k-points): 15 s on 16 vCPUs (AMD EPYC).", "r²SCAN single point with independent-particle optics, 2 runs (8 atoms, 196 k-points): 9 s (1 k-point for the optics, 17 empty bands) and 3.0 min (29 empty bands, k·p interpolation between the k-points) on 4 vCPUs (AMD EPYC).", "Together these used 16 vCPU-minutes."]}}